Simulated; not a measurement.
{"formula": "C16H13ClO3S", "space_group": "P-1", "property": "refractive index and optical absorption", "method": {"name": "r²SCAN+rVV10 by independent particles, moved to HSE06's gap, without excitons, local fields, phonons or spin–orbit coupling", "program": "dft", "known_error": "In our tests on three crystals of molecules or rare-gas atoms the refractive index was 6 to 9% too high, partly because their relaxed cells are denser than the measured ones."}, "notes": ["Local fields, which are strong in a molecule or a molecular ion, would lower the index most along its bonds, and can halve the birefringence, though they hardly changed a carbonate's.", "The onsets rest on HSE06's gap, which is too narrow in such crystals, and leave out excitons, which lower a real edge and so take back much of that error, or reverse it. In our two tests, that gap lay 0.3 and 0.4 eV above the measured edge of absorption.", "Coordinates of k are in the reciprocal axes of the conventional cell.", "The remaining notes are on the crystal's structure and ground state.", "In a crystal of molecules, the gap in r²SCAN+rVV10 was typically 35 to 45% narrower than by G₀W₀ in our tests."], "structure": {"cell": {"a": 8.018, "b": 8.811, "c": 10.494, "alpha": 83.82, "beta": 81.89, "gamma": 71.44}, "sites": [["C", "2i", 0.0094, 0.3525, 0.3183], ["C", "2i", 0.0831, 0.6913, 0.5588], ["C", "2i", 0.0942, 0.5286, 0.1803], ["C", "2i", 0.1068, 0.2696, 0.2154], ["C", "2i", 0.1174, 0.6704, 0.1245], ["C", "2i", 0.1641, 0.3821, 0.1233], ["C", "2i", 0.2164, 0.6618, 0.0043], ["C", "2i", 0.2607, 0.3771, 0.0014], ["C", "2i", 0.2874, 0.518, 0.9419], ["C", "2i", 0.2898, 0.128, 0.6621], ["C", "2i", 0.3146, 0.0331, 0.7768], ["C", "2i", 0.3779, 0.9877, 0.2542], ["C", "2i", 0.3987, 0.8931, 0.3692], ["C", "2i", 0.3923, 0.5177, 0.8116], ["C", "2i", 0.4328, 0.1662, 0.5919], ["C", "2i", 0.4802, 0.9762, 0.8206], ["H", "2i", 0.0403, 0.8206, 0.5383], ["H", "2i", 0.058, 0.6317, 0.4808], ["H", "2i", 0.0619, 0.7821, 0.171], ["H", "2i", 0.1604, 0.1725, 0.6287], ["H", "2i", 0.2263, 0.6503, 0.5633], ["H", "2i", 0.2026, 0.006, 0.8331], ["H", "2i", 0.2374, 0.7708, 0.957], ["H", "2i", 0.2867, 0.8663, 0.4256], ["H", "2i", 0.3107, 0.2666, 0.9523], ["H", "2i", 0.354, 0.6367, 0.7616], ["H", "2i", 0.3736, 0.4318, 0.7516], ["H", "2i", 0.4659, 0.5155, 0.1795], ["H", "2i", 0.4978, 0.9048, 0.9112], ["O", "2i", -0.0009, 0.5101, 0.2978], ["O", "2i", 0.0462, 0.0008, 0.2946], ["O", "2i", 0.1803, 0.0367, 0.0682], ["S", "2i", 0.1637, 0.0648, 0.203], ["Cl", "2i", 0.4015, 0.2915, 0.4519]], "relaxed_in": "r²SCAN+rVV10", "starting_structure": "a measured one from the Crystallography Open Database"}, "values": {"refractive_index_at_long_wavelengths": 1.8, "electronic_permittivity": 3.22, "refractive_index_at_589_nm": 1.85, "refractive_index_at_589_nm_by_polarisation": {"at 40° from a": 1.69, "at 50° from b": 1.82, "at 41° from c": 2.02}, "birefringence_at_long_wavelengths": 0.281, "birefringence_at_589_nm": 0.322, "abbe_number": 20, "onset_of_direct_absorption_at_1_per_μm_eV": 3.99, "onset_above_band_gap_eV": 0.04, "onset_of_direct_absorption_at_10_per_μm_eV": 4.21, "direct_absorption_at_589_nm_per_μm": 0, "efficiency_of_an_ideal_solar_cell_0.5_μm_thick_by_direct_absorption_percent": 0.0}, "ground_state": {"method": "r²SCAN+rVV10", "program": "dft", "energy_above_hull_meV_per_atom": 230, "magnetic_order": "none"}, "notes_on_the_results": {"notes": ["Every transition is moved up by 0.74 eV, which makes the least direct gap 3.97 eV, as in HSE06. The band gap in HSE06 is 3.95 eV, and without phonons nothing is absorbed between the two.", "The transition across r²SCAN+rVV10's least direct gap, at the zone-boundary point k = (0.5, 0.5, 0), is weak: its Kane energy 2|p|²/m is 0.08 eV, as a mean over polarisations. The first transition at that point whose mean Kane energy is 1 eV or more lies 0.54 eV higher.", "Some polarisation reaches 1 per μm at 3.97 eV, and at 4.74 eV all of them do, a spread of 0.77 eV. The first polarisation lies at 40° from b and the last at 21° from a, 88° apart.", "Up to 11 eV, the mean ε₂, smoothed by 0.1 eV, has peaks of 3.9 at 5.1 eV, 3.8 at 6.1 eV and 1.1 at 7.7 eV."]}, "run_times": {"this_property": ["HSE06 single point with band energies (68 atoms, 12 k-points, bands at 6 k-points): 51 s on 32 vCPUs (Intel Xeon).", "r²SCAN+rVV10 single point with independent-particle optics (68 atoms, 32 k-points, 274 bands, k·p interpolation between the k-points): 3.0 min on 16 vCPUs (Intel Xeon).", "r²SCAN+rVV10 single point with independent-particle optics (68 atoms, 32 k-points, 1 k-point for the optics, 96 empty bands): 78 s on 16 vCPUs (Intel Xeon).", "Together these used 96 vCPU-minutes."]}}